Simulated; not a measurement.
{"formula": "Sr7Ag2Au2", "space_group": "Imm2", "property": "relaxed structure and formation energy", "method": {"name": "r²SCAN", "program": "dft", "known_error": "On alloys and other crystals with few anions or none in our tests, it missed measured formation enthalpies by 0.05 eV per atom and volumes by 1.5% on average. Its competing phases and elements may have used any of our builds. Put on one zero, their energies agreed within 0.13 meV per atom in nine of ten, but about one magnetic run in fifty ended in another state."}, "notes": ["A learned potential took the relaxation's first steps, and DFT finished it. No distortion of lower symmetry was looked for, except any that an order of spins or orbitals brings, so the crystal may be unstable against one.", "The values with spin–orbit coupling rest on a further run, with no atom moved. All the others leave it out.", "The hull is built from a list of measured and predicted phases of these elements, in the same method. Most of those were relaxed by a learned potential and then loosely by DFT, which in a few left the potential's cell as it was.", "In our tests the cohesive energies of 22 transition metals missed by 0.4 eV per atom on average, and a compound carries its elements' errors in proportion.", "The states at the Fermi level are averaged over about 0.1 eV.", "A label such as Sr1 counts that element's sites, in the structure's order.", "The formation energy is relative to fcc Sr (ferromagnetic in r²SCAN, unlike the real metal; the moments lower that metal by about 8 meV per Sr atom), fcc Ag and fcc Au.", "Our list of phases has no other structure of this formula, so none was compared."], "values": {"formation_energy_eV_per_atom": -0.399, "energy_above_hull_meV_per_atom": 34, "cohesive_energy_eV_per_atom": 2.68, "band_gap_eV": 0.0, "states_at_fermi_level_per_eV_per_atom": 0.63, "unenhanced_sommerfeld_coefficient_mJ_per_K2_per_mol_of_atoms": 1.47, "density_g_per_cm3": 5.1, "volume_Å3_per_atom": 36.19, "magnetic_order": "none", "formation_energy_with_spin_orbit_eV_per_atom": -0.401, "band_gap_with_spin_orbit_eV": 0.0, "states_at_fermi_level_with_spin_orbit_per_eV_per_atom": 0.64, "dimensions_of_bonding": 3, "is_polar": true, "nearest_neighbours_Å": {"Sr–Au": 3.24, "Sr–Ag": 3.26}, "neighbours": {"Sr1": "3 Ag (2 at 3.26 and 1 at 3.58 Å) and 8 Sr (4 at 4.08 and 4 at 4.19 Å)", "Sr2": "2 Au at 3.30 Å, 3 Ag (1 at 3.43 and 2 at 3.45 Å) and 8 Sr at 3.94 to 4.39 Å", "Sr3": "3 Au (2 at 3.24 and 1 at 3.31 Å), 1 Ag at 3.50 Å and 8 Sr at 3.97 to 4.08 Å", "Sr4": "2 Ag at 3.28 Å, 2 Au at 3.30 Å and 9 Sr at 3.97 to 4.39 Å [1 more Au at 4.24 Å]", "Ag1": "7 Sr (4 at 3.28, 2 at 3.43 and 1 at 3.58 Å)", "Ag2": "8 Sr (2 at 3.26, 4 at 3.45 and 2 at 3.50 Å)", "Au": "7 Sr (2 at 3.24, 4 at 3.30 and 1 at 3.31 Å)"}, "lowest_mixture_of_other_formulas": [{"formula": "Sr7Au3", "space_group": "Pnma", "share_of_atoms": 0.606, "formation_energy_eV_per_atom": -0.539, "structure_is_by_analogy": true}, {"formula": "SrAg", "space_group": "Pnma", "share_of_atoms": 0.242, "formation_energy_eV_per_atom": -0.29, "structure_is_from": "the Materials Project"}, {"formula": "Sr3Ag2", "space_group": "R-3", "share_of_atoms": 0.151, "formation_energy_eV_per_atom": -0.236, "structure_is_from": "the Materials Project"}], "energy_above_that_mixture_meV_per_atom": 34}, "structure": {"cell": {"a": 4.391, "b": 17.118, "c": 10.594}, "sites": [["Sr", "2a", 0, 0, 0], ["Sr", "4d", 0, 0.115, 0.396], ["Sr", "4d", 0, 0.3102, 0.6047], ["Sr", "4d", 0, 0.3663, 0.2415], ["Ag", "2a", 0, 0, 0.6617], ["Ag", "2b", 0, 0.5, 0.7271], ["Au", "4d", 0, 0.2413, 0.8963]], "relaxed_in": "r²SCAN", "before_relaxation": {"source": "a calculated one from the Alexandria database", "space_group": "Imm2", "cell": {"a": 4.459, "b": 17.09, "c": 10.561}, "sites": [["Sr", "2a", 0, 0, 0], ["Sr", "4d", 0, 0.1158, 0.3994], ["Sr", "4d", 0, 0.3123, 0.6089], ["Sr", "4d", 0, 0.3647, 0.2412], ["Ag", "2a", 0, 0, 0.6639], ["Ag", "2b", 0, 0.5, 0.7309], ["Au", "4d", 0, 0.2406, 0.9016]]}}, "notes_on_the_results": {"notes": ["The Sr₇Au₃ in the mixture lies 2 meV per atom below a measured form, which is in space group P6_3mc (COD 1510514).", "The relaxed crystal is itself among the listed phases, one from Alexandria.", "No lower state came from starting with parallel or opposed spins. The first, coarse run had moments, which died in the relaxation."]}, "run_times": {"relaxation_and_ground_state": ["The learned potential PET-MAD, first guess at the structure, which DFT may not use (11 atoms): 15 s on 4 vCPUs (AMD EPYC).", "r²SCAN single point, 8 runs (11 atoms): from 11 s (80 k-points, light settings) to 82 s (45 k-points, spin-polarised) on 4 vCPUs (AMD EPYC), summing to 6.8 min.", "r²SCAN single point, 3 runs (spin-polarised, light settings): from 26 s (11 atoms, 80 k-points) to 50 s (22 atoms, 40 k-points) on 16 vCPUs (AMD EPYC), summing to 1.9 min.", "r²SCAN relaxation, 3 runs (11 atoms): from 19 s (225 k-points, 2 steps) to 2.1 min (135 k-points, spin-polarised, 6 steps) on 16 vCPUs (AMD EPYC), summing to 4.2 min.", "r²SCAN single point with band energies (11 atoms, 135 k-points, bands at 116 k-points): 25 s on 16 vCPUs (AMD EPYC).", "r²SCAN single point with density of states (11 atoms, 81 k-points, 648-point k-mesh for the density of states): 26 s on 16 vCPUs (AMD EPYC).", "r²SCAN+SOC single point with density of states (11 atoms, 81 k-points, 648-point k-mesh for the density of states): 74 s on 16 vCPUs (AMD EPYC).", "Together these used 2.7 vCPU-hours."]}}